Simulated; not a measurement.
{"formula": "C4H14O6P2Sn", "space_group": "P2_1/c", "property": "Seebeck coefficient against doping and temperature", "of": {"carriers": "electrons"}, "method": {"name": "Boltzmann equation at a constant relaxation time, on r²SCAN's bands with spin–orbit coupling and without rVV10", "program": "The DFT code and BoltzTraP2 26.3.1", "known_error": "In our only tests with gaps over 1 eV in r²SCAN, on three oxides and TiCoSb, whose gaps reach 2.2 eV, it fell short of all 14 measured coefficients, typically by a third. Our checks add no k-points between the lines that a note describes, so a value can occasionally be off by several times what they show, above all where many bands cross near an edge, as in a supercell."}, "notes": ["Each mass is that of one parabolic band with as many electrons and the same conductivity or Seebeck coefficient.", "The values without an axis are for grains of all orientations side by side. In so low a symmetry the axes are the conductivity's principal ones, which are found anew at each doping and temperature.", "While one sign of carrier conducts, the coefficient depends on how the relaxation time changes with energy, and not on its length. The second set of values has scattering in proportion to the density of states, which in doped crystals missed measurements by more, nearly always falling short, and sometimes had the wrong sign.", "The highest power factor is sought among the dopings of 10¹⁷ to 10²¹ per cm³ that give the coefficient the carriers' own sign, and leave the Fermi level within 0.5 eV of the gap.", "Doping only moves the Fermi level in the static crystal's bands, which is crude at 10²¹ per cm³. Phonon drag and polarons are left out, and whether the crystal can be so doped or so heated isn't calculated.", "The remaining notes are on the crystal's structure and ground state.", "The gap in r²SCAN+rVV10 is typically 20 to 30% too narrow, by our tests."], "values": {"net_doping_per_cm3": [1e+18, 1e+19, 1e+20, 1e+21], "seebeck_coefficient_microvolt_per_K": {"300 K": [-621, -424, -233, -82], "600 K": [-708, -509, -313, -126], "900 K": [-741, -542, -344, -146]}, "seebeck_coefficient_with_scattering_by_density_of_states_microvolt_per_K": {"300 K": [-562, -366, -182, -32], "600 K": [-652, -454, -259, -83], "900 K": [-701, -502, -305, -118]}, "seebeck_coefficient_by_axis_microvolt_per_K": {"best conducting": {"300 K": [-627, -429, -239, -84], "600 K": [-709, -511, -314, -123], "900 K": [-738, -540, -341, -141]}, "second": {"300 K": [-617, -419, -227, -68], "600 K": [-696, -498, -301, -116], "900 K": [-733, -535, -337, -141]}, "third": {"300 K": [-614, null, null, null], "600 K": [null, null, null, null], "900 K": [null, null, null, null]}}, "conductivity_over_relaxation_time_1e18_per_ohm_m_s": {"300 K": [0.015, 0.15, 1.4, 13], "600 K": [0.012, 0.12, 1.2, 11], "900 K": [0.01, 0.1, 0.99, 8.7]}, "conductivity_over_relaxation_time_by_axis_1e18_per_ohm_m_s": {"best conducting": {"300 K": [0.021, 0.21, 2.1, 19], "600 K": [0.018, 0.18, 1.8, 16], "900 K": [0.015, 0.15, 1.5, 13]}, "second": {"300 K": [0.015, 0.15, 1.5, 12], "600 K": [0.012, 0.12, 1.2, 9.5], "900 K": [0.0094, 0.094, 0.92, 7.8]}, "third": {"300 K": [0.0077, null, null, null], "600 K": [null, null, null, null], "900 K": [null, null, null, null]}}, "fermi_level_above_the_conduction_band_bottom_eV": {"300 K": [-0.12, -0.06, 0.0, 0.12], "600 K": [-0.3, -0.18, -0.06, 0.09], "900 K": [-0.51, -0.33, -0.15, 0.06]}, "conductivity_mass_in_electron_masses": {"300 K": [1.9, 1.9, 2.0, 2.2], "600 K": [2.3, 2.3, 2.3, 2.7], "900 K": [2.8, 2.8, 2.8, 3.3]}, "seebeck_mass_in_electron_masses": {"300 K": [2.7, 2.7, 2.7, 2.9], "600 K": [2.6, 2.6, 2.6, 2.4], "900 K": [2.3, 2.3, 2.2, 2.0]}, "highest_power_factor_over_relaxation_time_1e10_W_per_m_K2_s": {"300 K": 9.6, "600 K": 19, "900 K": 20}, "doping_at_that_power_factor_per_cm3": {"300 K": 4e+20, "600 K": 5e+20, "900 K": 6e+20}, "seebeck_coefficient_at_that_power_factor_microvolt_per_K": {"300 K": -138, "600 K": -174, "900 K": -190}, "gap_of_these_bands_eV": 6.16}, "structure": {"cell": {"a": 5.157, "b": 16.126, "c": 7.79, "beta": 127.22}, "sites": [["Sn", "2a", 0, 0, 0], ["H", "4e", 0.1258, 0.209, 0.7978], ["H", "4e", 0.1425, 0.6065, 0.0237], ["H", "4e", 0.2829, 0.1904, 0.3112], ["H", "4e", 0.2486, 0.2243, 0.5151], ["H", "4e", 0.255, 0.6489, 0.6775], ["H", "4e", 0.4393, 0.5708, 0.883], ["H", "4e", 0.4399, 0.0823, 0.7866], ["C", "4e", 0.1389, 0.2266, 0.3439], ["C", "4e", 0.3565, 0.5866, 0.7211], ["P", "4e", 0.2527, 0.6046, 0.2384], ["O", "4e", 0.0454, 0.5416, 0.2479], ["O", "4e", 0.1914, 0.6959, 0.2835], ["O", "4e", 0.3831, 0.0942, 0.1109]], "relaxed_in": "r²SCAN+rVV10", "starting_structure": "a measured one from the Crystallography Open Database"}, "ground_state": {"method": "r²SCAN+rVV10", "program": "dft", "energy_above_hull_meV_per_atom": 133, "magnetic_order": "none"}, "notes_on_the_results": {"notes": ["The bands have a gap of 6.16 eV, against a gap of 6.16 eV without spin–orbit coupling.", "The sums count the calculated bands' states within 1.2 eV of the band edges, with BoltzTraP2's limit on the Fermi function's argument (fd._FD_XMAX) set to 60. For the second set, our script finds the mean squared velocity at each energy in bins of 0.005 meV, on up to eight randomly shifted k-meshes.", "BoltzTraP2 interpolated the bands from 603 k-points that symmetry leaves distinct, and misses further points near the edges by about 1 meV. The crystal's lattice planes lie up to 16.1 Å apart, so each k-point near a band edge was put on a line of 16 across the zone, at right angles to those planes. As a check, the sums were repeated with lines of half as many, and with a Fourier series that is smoother from one line to the next, each time with other random shifts. That changes the given tables of Seebeck coefficients and conductivities by 5% or less, with a coefficient's size taken as at least 86 μV/K and at most 500. Any that it changes by over 5%, or doesn't give, is null, as is an axis's coefficient wherever its conductivity is. So is any mass or power factor that rests on one, or itself changes by over 10%, or whose best doping isn't settled.", "The remaining notes are on the crystal's structure and ground state.", "Its volume ends 7% smaller than in the measured structure from which it began. The calculation leaves out thermal and zero-point expansion."]}, "run_times": {"this_property": ["r²SCAN single point, 2 runs (54 atoms): 8 s (18 k-points) and 16 s (80 k-points) on 16 vCPUs (AMD EPYC).", "r²SCAN single point with band energies, 3 runs (54 atoms, 18 k-points): from 12 s (bands at 25 k-points) to 18 s (bands at 47 k-points) on 16 vCPUs (AMD EPYC), summing to 48 s.", "r²SCAN+SOC single point with band energies, 3 runs (54 atoms, 18 k-points): from 24 s (bands at 12 k-points) to 2.3 min (bands at 154 k-points) on 16 vCPUs (Intel Xeon), summing to 3.4 min.", "r²SCAN+SOC single point with band energies, 3 runs (54 atoms, 18 k-points): from 2.1 min to 4.7 min (both of those: bands at 150 k-points) on 16 vCPUs (Intel Xeon), summing to 11 min.", "BoltzTraP2, band interpolation and Boltzmann transport, 3 runs (54 atoms, 22 bands): from 35 s (333 irreducible k-points) to 66 s (603 irreducible k-points) on 4 vCPUs (Intel Xeon), summing to 2.7 min.", "Together these used 4.2 vCPU-hours."]}}